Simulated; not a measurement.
{"formula": "Bi2NiO6", "space_group": "P4_2/mnm", "property": "lattice thermal conductivity", "of": {"temperature_K": 600}, "method": {"name": "the phonons' Boltzmann equation with three-phonon, four-phonon and isotope scattering but none by spins, and wave-like tunnelling between branches, on forces from r²SCAN+U", "program": "The DFT code, phono3py 4.13 and FourPhonon 1.3, with our own scripts for the force constants", "known_error": "In our test of r²SCAN near 300 K on 44 crystals that are bonded in three dimensions, it lay typically 13% above single crystals' measured values and 50% above polycrystals', and one in ten was off by a factor of 2. None of those was a metal or a magnet, or held hydrogen."}, "notes": ["The crystal is taken as perfectly ordered, and any mixing of its elements on one kind of site, as in a solid solution, would usually lower the conductivity, and greatly if their masses differ widely.", "The conductivity is a mean over directions, for the perfect lattice as it is at 0 K, whether or not that survives to this temperature.", "The force constants were fitted to the forces in 34 randomly displaced supercells, without the long-range forces of Born charges, for which the crystal's gap in r²SCAN+U is too narrow.", "The strongest bonds set the cubic forces' share, which says little of a loosely held atom.", "The carriers' medians are weighted by the heat that each mode carries, and that of the free path needn't be the product of the other two. These medians follow whichever modes still carry the heat, so more scattering can raise them.", "Branches are counted from the lowest at each wavevector.", "The phonons' mesh has 405 wavevectors, and a listed mode's share of the heat is that of all its equivalent wavevectors together. The modes nearest Γ also stand for the longer waves that the mesh misses, so their shares, and those of the lowest frequencies, depend on the mesh.", "Tunnelling between branches is in the conductivity, and is left out of the shares of the heat and of the medians.", "The grains' walls are taken to scatter every phonon. The values by axis within one grain have the bulk crystal's tunnelling.", "The heat capacity and the diffusivity too are the vibrations' alone.", "Wavevectors q are in the reciprocal axes of the conventional cell.", "The vibrations are calculated without spin–orbit coupling, which can shift them with such heavy atoms.", "The remaining notes are on the crystal's structure and ground state.", "In our tests on oxides of divalent Mn or Ni, the gap in r²SCAN with a U was mostly too narrow, by up to 1.8 eV.", "r²SCAN+U can choose the wrong magnetic order, or give one to a crystal that really has none."], "caution": "The crystal's structure or ground state is in some doubt; see the notes after the results.", "structure": {"cell": {"a": 4.83, "c": 9.727}, "sites": [["Bi", "4e", 0, 0, 0.3329], ["Ni", "2a", 0, 0, 0], ["O", "4f", 0.3012, 0.3012, 0], ["O", "8j", 0.309, 0.309, 0.3366]], "relaxed_in": "r²SCAN+U (U = 2.4 eV on Ni)", "starting_structure": "a calculated one from the Materials Project"}, "values": {"conductivity_W_per_m_K": 4.9, "conductivity_by_axis_W_per_m_K": {"a": 4.9, "b": 4.9, "c": 5.1}, "isotopically_pure_conductivity_W_per_m_K": 5.0, "conductivity_in_100_nm_grains_W_per_m_K": 3.7, "conductivity_by_axis_within_one_100_nm_grain_W_per_m_K": {"a": 3.8, "b": 3.8, "c": 3.5}, "frequency_below_which_heat_is_carried_in_100_nm_grains_cm-1": {"50%": 71, "90%": 191}, "percent_of_heat_by_the_lowest_three_branches_in_100_nm_grains": 56, "lattice_thermal_diffusivity_mm2_per_s": 1.6, "isochoric_heat_capacity_MJ_per_m3_K": 3.08, "heat_carriers": {"median_free_path_nm": 23, "median_speed_km_per_s": 2.7, "median_lifetime_ps": 7.5, "percent_of_heat_capacity_that_carries_half_the_heat": 1.1}, "frequency_below_which_heat_is_carried_cm-1": {"50%": 63, "90%": 160}, "percent_of_heat_by_frequency_cm-1": {"0 to 25": 6, "25 to 50": 30, "50 to 75": 27, "75 to 100": 17, "100 to 125": 5, "125 to 150": 4, "150 to 175": 2, "175 to 200": 2, "200 to 225": 1, "225 to 250": 2, "over 250": 4}, "percent_of_heat_by_branch": {"1": 27, "2": 17, "3": 21, "4": 8, "5": 8, "6": 2, "7 to 54": 17}, "modes_that_carry_the_most_heat": [{"branch": 3, "at": "q = (0, 0, 1/5)", "equivalent_wavevectors": 2, "frequency_cm-1": 42, "speed_km_per_s": 6.0, "lifetime_ps": 40, "percent_of_heat": 4.8}, {"branch": 3, "at": "q = (1/9, 0, 1/5)", "equivalent_wavevectors": 8, "frequency_cm-1": 56, "speed_km_per_s": 5.4, "lifetime_ps": 13, "percent_of_heat": 4.8}, {"branch": 1, "at": "q = (1/9, 0, 1/5)", "equivalent_wavevectors": 8, "frequency_cm-1": 27, "speed_km_per_s": 2.6, "lifetime_ps": 38, "percent_of_heat": 3.3}, {"branch": 3, "at": "q = (1/9, 0, 0)", "equivalent_wavevectors": 4, "frequency_cm-1": 35, "speed_km_per_s": 4.5, "lifetime_ps": 20, "percent_of_heat": 3.2}, {"branch": 1, "at": "q = (1/9, 0, 0)", "equivalent_wavevectors": 4, "frequency_cm-1": 21, "speed_km_per_s": 2.8, "lifetime_ps": 51, "percent_of_heat": 3.0}, {"branch": 1, "at": "q = (2/9, 1/9, 1/5)", "equivalent_wavevectors": 16, "frequency_cm-1": 43, "speed_km_per_s": 3.0, "lifetime_ps": 13, "percent_of_heat": 2.1}, {"branch": 2, "at": "q = (1/9, 0, 1/5)", "equivalent_wavevectors": 8, "frequency_cm-1": 36, "speed_km_per_s": 3.6, "lifetime_ps": 12, "percent_of_heat": 2.0}, {"branch": 1, "at": "q = (2/9, 1/9, 0)", "equivalent_wavevectors": 8, "frequency_cm-1": 43, "speed_km_per_s": 4.4, "lifetime_ps": 10, "percent_of_heat": 1.9}], "heat_capacity_weighted_anharmonic_linewidth_percent_of_frequency": 3.3, "cubic_forces_at_classical_thermal_displacements_percent_of_harmonic": 22, "four_phonon_percent_of_heat_carrying_phonons_scattering": 12, "tunnelling_percent_of_conductivity": 7}, "ground_state": {"method": "r²SCAN+U", "program": "dft", "energy_above_hull_meV_per_atom": 13, "magnetic_order": "antiferromagnetic"}, "notes_on_the_results": {"notes": ["The forces are those of the antiferromagnetic state that was calculated, at 0 K. Its spins or orbitals then have less symmetry than the crystal, so the fit averages the force constants over their domains, and misses the harmonic forces by 1.8%. Heat that the spins carry is left out, and so is their scattering of phonons. That scattering would lower the lattice's part, above all where the spins are disordered. In our test at 300 K, MnF₂, MnO and MnTe, and NiO and Fe₂O₃ with a U, came out at 0.7 to 1.4 times their measured conductivities, but Cr₂O₃ at 3.4 times.", "The conductivity would be 15% higher without four-phonon scattering, and 1% higher in the relaxation-time approximation.", "Our own correction for the longest sound waves, which phono3py's mesh samples poorly, gives 12% of the conductivity.", "Tunnelling isn't calculated again for the mean values without four-phonon scattering, with one isotope of each element and in grains, but is held at 0.37 W/(m K).", "By the fitted force constants, the lowest optical mode at Γ is 65 cm⁻¹, moving the atoms mostly perpendicular to c, with 96% of its kinetic energy on Bi; and the lowest mode of the waves that double the cell, at Z, is 44 cm⁻¹, moving the atoms mostly perpendicular to c, with 81% of its kinetic energy on Bi and 12% on O.", "A separate calculation of its harmonic spectrum, by frozen waves, found no imaginary mode at its own wavevectors.", "The remaining notes are on the crystal's structure and ground state.", "The ground state's band edges weren't searched for again with spin–orbit coupling, so its gap with that may be too wide."]}, "run_times": {"this_property": ["Drawing of randomly displaced supercells: 3 s on 4 vCPUs (AMD EPYC).", "r²SCAN+U single point, 36 runs (spin-polarised): from 3.2 min (108 atoms, 20 k-points) to 14 min (108 atoms, 48 k-points) on 16 vCPUs (AMD EPYC), summing to 4.3 h.", "r²SCAN+U single point, 2 runs (180 atoms, 32 k-points, spin-polarised): 12 to 14 min each on 32 vCPUs (AMD EPYC).", "phono3py and FourPhonon, phonon Boltzmann transport with three-phonon scattering and randomly sampled four-phonon processes, after a fit of force constants to given forces (18 atoms, 405 three-phonon q-points): 2.2 min on 16 vCPUs (Intel Xeon).", "Together these used 84 vCPU-hours."]}}